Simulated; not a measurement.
{"formula": "Ba2Ag4Zn3In", "space_group": "P-4m2", "property": "plasma frequency and Fermi velocity", "method": {"name": "r²SCAN", "program": "The DFT code and BoltzTraP2 26.3.1", "known_error": "In our tests on 28 metals, its plasma frequencies missed the measured ones by 13% in the median and were mostly too high, most of all in the magnets Fe and FeSn, at 1.7 and 2.6 times the measured."}, "notes": ["BoltzTraP2 interpolated the bands from 105 irreducible k-points. The sums over the Fermi surface are at 300 K, without spin–orbit coupling. The plasma frequency is Drude's, unscreened. All electrons are taken to have one mean free path λ, which isn't calculated. Correlations that make electrons heavier are left out."], "values": {"plasma_frequency_eV": 3.83, "rms_fermi_velocity_1e5_m_per_s": 5.4, "resistivity_times_mean_free_path_1e-16_ohm_m2": 19.7, "lowest_plasma_frequency_eV": 3.18, "highest_plasma_frequency_eV": 4.11, "resistivity_times_mean_free_path_along_best_axis_1e-16_ohm_m2": 16.7, "resistivity_times_mean_free_path_along_worst_axis_1e-16_ohm_m2": 30.7}, "structure": {"cell": {"a": 4.767, "c": 10.641}, "sites": [["Ba", "2g", 0, 0.5, 0.2411], ["Ag", "1a", 0, 0, 0], ["Ag", "1b", 0.5, 0.5, 0], ["Ag", "2g", 0, 0.5, 0.6363], ["Zn", "1c", 0.5, 0.5, 0.5], ["Zn", "2g", 0, 0.5, 0.8867], ["In", "1d", 0, 0, 0.5]], "relaxed_in": "r²SCAN", "starting_structure": "a calculated one from the Alexandria database"}, "ground_state": {"method": "r²SCAN", "program": "dft", "energy_above_hull_meV_per_atom": 67, "magnetic_order": "none"}, "notes_on_the_results": {"notes": ["The plasma frequency is 4.11 eV in the ab plane and 3.18 along c, with a root mean square of 3.83. On their own k-mesh, these sums have 0.47 states per eV and atom at the Fermi level.", "The resistivity times λ is 16.7 × 10⁻¹⁶ Ω m² in the ab plane and 30.7 along c, with a harmonic mean of 19.7."]}, "run_times": {"this_property": ["r²SCAN single point with band energies (10 atoms, 192 k-points, bands at 40 k-points): 25 s on 4 vCPUs (AMD EPYC).", "r²SCAN single point with band energies, 2 runs (10 atoms, 192 k-points): 15 s (bands at 105 k-points) and 40 s (bands at 320 k-points) on 16 vCPUs (AMD EPYC).", "BoltzTraP2, band interpolation and Boltzmann transport, 2 runs (10 atoms, 8 bands): 6 s (40 irreducible k-points) and 7 s (105 irreducible k-points) on 4 vCPUs (AMD EPYC).", "Together these used 17 vCPU-minutes."]}}